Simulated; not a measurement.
{"formula": "Mg2AuGaSe4", "space_group": "I-42m", "property": "relaxed structure and formation energy", "method": {"name": "r²SCAN+rVV10", "program": "dft", "known_error": "On compounds with a large volume per atom in our tests, it missed measured formation enthalpies by 0.06 eV per atom and volumes by 1.7% on average. Its competing phases and elements may have used any of our builds. Put on one zero, their energies agreed within 0.13 meV per atom in nine of ten, but about one magnetic run in fifty ended in another state."}, "notes": ["A learned potential took the relaxation's first steps, and DFT finished it. No distortion of lower symmetry was looked for, except any that an order of spins or orbitals brings, so the crystal may be unstable against one.", "The values with spin–orbit coupling rest on a further run, with no atom moved. All the others leave it out.", "The hull is built from a list of measured and predicted phases of these elements, in the same method. Most of those were relaxed by a learned potential and then loosely by DFT, which in a few left the potential's cell as it was.", "In our tests the cohesive energies of 22 transition metals missed by 0.4 eV per atom on average, and a compound carries its elements' errors in proportion.", "The formation energy is relative to hcp Mg, fcc Au, α-Ga and trigonal Se.", "Our list of phases has no other structure of this formula, so none was compared.", "The gap in r²SCAN+rVV10 is typically 20 to 30% too narrow, by our tests."], "values": {"formation_energy_eV_per_atom": -0.891, "energy_above_hull_meV_per_atom": 77, "cohesive_energy_eV_per_atom": 3.55, "band_gap_eV": 1.36, "gap_is_direct": true, "least_direct_gap_eV": 1.36, "density_g_per_cm3": 5.24, "volume_Å3_per_atom": 25.01, "magnetic_order": "none", "formation_energy_with_spin_orbit_eV_per_atom": -0.884, "band_gap_with_spin_orbit_eV": 1.29, "least_direct_gap_with_spin_orbit_eV": 1.29, "dimensions_of_bonding": 3, "is_polar": false, "nearest_neighbours_Å": {"Ga–Se": 2.41, "Mg–Se": 2.56, "Au–Se": 2.63}, "neighbours": {"Mg": "4 Se at 2.56 Å [MgSe₄ tetrahedron]", "Au": "4 Se at 2.63 Å [AuSe₄ tetrahedron, angles 106 to 116°]", "Ga": "4 Se at 2.41 Å [GaSe₄ tetrahedron]", "Se": "1 Ga at 2.41 Å, 2 Mg at 2.56 Å and 1 Au at 2.63 Å"}, "lowest_mixture_of_other_formulas": [{"formula": "MgGa2Se4", "space_group": "I-4", "share_of_atoms": 0.438, "formation_energy_eV_per_atom": -0.925, "structure_is_by_analogy": true}, {"formula": "MgSe", "space_group": "Fm-3m", "share_of_atoms": 0.375, "formation_energy_eV_per_atom": -1.473, "structure_is_from": "the Materials Project"}, {"formula": "AuSe", "space_group": "C2/m", "share_of_atoms": 0.125, "formation_energy_eV_per_atom": -0.088, "structure_is_from": "the Materials Project"}, {"formula": "Au", "share_of_atoms": 0.062}], "energy_above_that_mixture_meV_per_atom": 77}, "structure": {"cell": {"a": 5.939, "c": 11.346}, "sites": [["Mg", "4d", 0, 0.5, 0.25], ["Au", "2a", 0, 0, 0], ["Ga", "2b", 0, 0, 0.5], ["Se", "8i", 0.2343, 0.2343, 0.3778]], "relaxed_in": "r²SCAN+rVV10", "before_relaxation": {"source": "a calculated one from the Alexandria database", "space_group": "I-42m", "cell": {"a": 6.03, "c": 11.5}, "sites": [["Mg", "4d", 0, 0.5, 0.25], ["Au", "2a", 0, 0, 0], ["Ga", "2b", 0, 0, 0.5], ["Se", "8i", 0.2352, 0.2352, 0.3777]]}}, "notes_on_the_results": {"notes": ["Through its 4 Se, Mg shares corners with 4 Mg (Mg–Se–Mg 111°), 4 Au and 4 Ga. Through its 4 Se, Au shares corners with 8 Mg and 4 Ga. Through its 4 Se, Ga shares corners with 8 Mg and 4 Au.", "No moments survive from a start with parallel spins.", "The band gap is direct, at Γ."]}, "run_times": {"relaxation_and_ground_state": ["The learned potential PET-MAD, first guess at the structure, which DFT may not use (8 atoms): 16 s on 4 vCPUs (AMD EPYC).", "r²SCAN+rVV10 single point, 3 runs (8 atoms): from 10 s (32 k-points) to 20 s (200 k-points) on 4 vCPUs (AMD EPYC), summing to 50 s.", "r²SCAN+rVV10 relaxation (8 atoms, 75 k-points, 4 steps): 28 s on 4 vCPUs (AMD EPYC).", "r²SCAN+rVV10 single point with band energies, 2 runs (8 atoms, 75 k-points): 11 s (bands at 10 k-points) and 25 s (bands at 49 k-points) on 4 vCPUs (AMD EPYC).", "r²SCAN+rVV10+SOC single point with band energies (8 atoms, 32 k-points, bands at 9 k-points): 31 s on 4 vCPUs (AMD EPYC).", "Together these used 11 vCPU-minutes."]}}